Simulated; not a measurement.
{"formula": "Tl4V2O7", "space_group": "P-3m1", "property": "Seebeck coefficient against doping and temperature", "of": {"carriers": "holes"}, "method": {"name": "Boltzmann equation at a constant relaxation time, on HSE06's bands with spin–orbit coupling, as our own script fitted them to its levels and r²SCAN's", "program": "The DFT code and BoltzTraP2 26.3.1", "known_error": "In our only tests with gaps over 1 eV in r²SCAN, on three oxides and TiCoSb, whose gaps reach 2.2 eV, it fell short of all 14 measured coefficients, typically by a third."}, "notes": ["BoltzTraP2 interpolated the bands from 51 k-points that symmetry leaves distinct, and misses further points near the edges by about 1 meV.", "Each mass is that of one parabolic band with as many holes and the same conductivity or Seebeck coefficient.", "The values without an axis are for grains of all orientations side by side.", "While one sign of carrier conducts, the coefficient depends on how the relaxation time changes with energy, and not on its length. The second set of values has scattering in proportion to the density of states, which in doped crystals missed measurements by more, nearly always falling short, and sometimes had the wrong sign.", "The highest power factor is sought among the dopings of 10¹⁷ to 10²¹ per cm³ that give the coefficient the carriers' own sign, and leave the Fermi level within 0.5 eV of the gap.", "Doping only moves the Fermi level in the static crystal's bands, which is crude at 10²¹ per cm³. Phonon drag and polarons are left out, and whether the crystal can be so doped or so heated isn't calculated.", "The remaining notes are on the crystal's structure and ground state.", "In our tests on thirteen oxides of pentavalent V, the gap in r²SCAN was from 13% narrower than the measured one to 30% wider, and more often wider.", "With spin–orbit coupling a gap in r²SCAN is usually too narrow, so it needn't be nearer the real one than the gap without."], "structure": {"cell": {"a": 5.955, "c": 7.734}, "sites": [["Tl", "2d", "1/3", "2/3", 0.0873], ["Tl", "2d", "1/3", "2/3", 0.5778], ["V", "2c", 0, 0, 0.2327], ["O", "1a", 0, 0, 0], ["O", "6i", 0.1556, 0.8444, 0.3014]], "relaxed_in": "r²SCAN", "starting_structure": "a measured one from the Crystallography Open Database"}, "values": {"net_doping_per_cm3": [1e+18, 1e+19, 1e+20, 1e+21], "seebeck_coefficient_microvolt_per_K": {"300 K": [436, 244, 91, 31], "600 K": [535, 339, 161, 62], "900 K": [600, 403, 217, 89]}, "seebeck_coefficient_with_scattering_by_density_of_states_microvolt_per_K": {"300 K": [382, 192, 51, -42], "600 K": [472, 277, 102, -24], "900 K": [528, 331, 145, -3]}, "seebeck_coefficient_by_axis_microvolt_per_K": {"a": {"300 K": [437, 244, 92, 24], "600 K": [536, 340, 162, 50], "900 K": [598, 401, 214, 76]}, "c": {"300 K": [435, 242, 86, 73], "600 K": [529, 333, 155, 121], "900 K": [608, 411, 231, 144]}}, "conductivity_over_relaxation_time_1e18_per_ohm_m_s": {"300 K": [0.045, 0.44, 4.0, 25], "600 K": [0.04, 0.39, 3.7, 23], "900 K": [0.034, 0.34, 3.2, 20]}, "conductivity_over_relaxation_time_by_axis_1e18_per_ohm_m_s": {"a": {"300 K": [0.056, 0.55, 5.0, 32], "600 K": [0.05, 0.5, 4.7, 28], "900 K": [0.043, 0.43, 4.0, 24]}, "c": {"300 K": [0.022, 0.22, 1.9, 11], "600 K": [0.019, 0.19, 1.7, 12], "900 K": [0.016, 0.16, 1.5, 12]}}, "fermi_level_below_the_valence_band_top_eV": {"300 K": [-0.07, 0.0, 0.11, 0.39], "600 K": [-0.19, -0.07, 0.08, 0.36], "900 K": [-0.35, -0.17, 0.03, 0.32]}, "conductivity_mass_in_electron_masses": {"300 K": [0.63, 0.64, 0.71, 1.1], "600 K": [0.71, 0.71, 0.77, 1.2], "900 K": [0.82, 0.83, 0.88, 1.4]}, "seebeck_mass_in_electron_masses": {"300 K": [0.64, 0.64, 0.69, 1.1], "600 K": [0.69, 0.69, 0.73, 1.1], "900 K": [0.76, 0.76, 0.8, 1.0]}, "highest_power_factor_over_relaxation_time_1e10_W_per_m_K2_s": {"300 K": 3.4, "600 K": 9.8, "900 K": 18}, "doping_at_that_power_factor_per_cm3": {"300 K": 5e+19, "600 K": 2e+20, "900 K": 4e+20}, "seebeck_coefficient_at_that_power_factor_microvolt_per_K": {"300 K": 128, "600 K": 130, "900 K": 135}, "gap_of_these_bands_eV": 3.03}, "ground_state": {"method": "r²SCAN", "program": "dft", "energy_above_hull_meV_per_atom": 0, "magnetic_order": "none"}, "notes_on_the_results": {"notes": ["The bands are r²SCAN's, corrected by a fit to HSE06's own levels at 36 k-points. Near the edges the fit misses a point that is left out of it by about 6 meV, on average.", "The bands have a gap of 3.03 eV, against a gap of 2.48 eV in r²SCAN with spin–orbit coupling.", "Within 0.3 eV of their top, the valence bands have maxima at Γ (one valley)."]}, "run_times": {"this_property": ["r²SCAN+SOC single point with band energies, 5 runs (13 atoms, 36 k-points): from 7 s (bands at 5 k-points) to 16 s (bands at 37 k-points) on 16 vCPUs (AMD EPYC), summing to 51 s.", "Gaussian-process model of a hybrid's correction to the bands, 3 runs: 1 to 2 s each on 4 vCPUs (AMD EPYC), summing to 4 s.", "HSE06+SOC single point with band energies, 2 runs (13 atoms, 18 k-points, light settings): 2.6 min (bands at 12 k-points) and 3.2 min (bands at 18 k-points) on 16 vCPUs (AMD EPYC).", "BoltzTraP2, band interpolation and Boltzmann transport (13 atoms, 7 bands, 51 irreducible k-points): 5 s on 4 vCPUs (AMD EPYC).", "BoltzTraP2, band interpolation and search for valleys (13 atoms, 7 bands, 51 irreducible k-points): 2 s on 4 vCPUs (AMD EPYC).", "Together these used 1.8 vCPU-hours."]}}